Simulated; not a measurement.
{"formula": "Nb12Sn3Te", "space_group": "Pmmm", "property": "optical response and colour of a metal", "method": {"name": "r²SCAN", "program": "dft", "known_error": "In our tests on 21 metals, its reflectance near 633 nm missed the measured one by 4 percentage points in the median, but by 19 to 28 in copper, TiN and AuAl₂, and in an earlier test by 38 in VN."}, "notes": ["The spectrum is that of independent particles, without local fields or spin–orbit coupling. The free electrons' damping isn't calculated, but taken as 0.1 eV. The transitions between bands are smeared by 0.1 eV, and their lifetimes, which would smooth peaks and dips, are left out.", "A reflectance is a flat surface's at normal incidence, and the colour is that of its mirror reflection in daylight. They and ε are means over polarisations. The film is free-standing and has that mean ε, and the sunlight is AM1.5G. The sphere is far smaller than the wavelength, and a value for a range is a mean over photon energy.", "The lowest plasmon is taken as the first energy at which ε₁ rises through zero with an ε₂ under 2, or under 5 if that zero is sharp. The strongest peak of energy loss can lie far higher. Over 8 eV ε₁ often grazes zero, so the plasmon can be many eV wide, and another zero could have counted. Its energy hasn't been tested against measurement."], "values": {"unscreened_plasma_energy_of_free_electrons_eV": 2.71, "least_unscreened_plasma_energy_over_polarisations_eV": 2.62, "polarisation_of_plasmon_and_onset": "none, as they are those of the mean ε", "lowest_plasmon_eV": 19.75, "interband_onset_eV": null, "reflectance_percent": {"450 nm": 55, "550 nm": 56, "633 nm": 57, "650 nm": 57}, "permittivity_at_633_nm": {"ε1": 2.9, "ε2": 28}, "interband_ε2": {"0.5 eV": 79, "0.75 eV": 53, "1 eV": 41, "1.25 eV": 39, "1.5 eV": 36, "2 eV": 27, "3 eV": 22, "5 eV": 9.3}, "colour_CIELAB": {"L*": 80, "a*": 0, "b*": 1, "C*": 1}, "sunlight_absorbed_by_an_opaque_piece_percent": 40, "daylight_through_a_10_nm_film_percent": 16, "width_of_hyperbolic_range_eV": 0.0, "absorption_of_a_small_sphere_in_water_um2_per_um3": {"400 to 700 nm": 10, "700 to 1350 nm": 3.8}, "mean_interband_ε2_from_800_to_2500_nm": 46}, "structure": {"cell": {"a": 5.304, "b": 5.299, "c": 10.563}, "sites": [["Nb", "2i", 0.2553, 0, 0], ["Nb", "2j", 0.2515, 0, 0.5], ["Nb", "2r", 0, 0.5, 0.1231], ["Nb", "2r", 0, 0.5, 0.3764], ["Nb", "4v", 0.5, 0.2507, 0.2511], ["Sn", "1f", 0.5, 0.5, 0], ["Sn", "2q", 0, 0, 0.2495], ["Te", "1h", 0.5, 0.5, 0.5]], "relaxed_in": "r²SCAN", "starting_structure": "a guess, made by putting other elements into another crystal's structure, and relaxing or resizing it with learned potentials"}, "ground_state": {"method": "r²SCAN", "program": "dft", "energy_above_hull_meV_per_atom": 1, "magnetic_order": "none"}, "notes_on_the_results": {"notes": ["The free electrons' plasma energy is 2.71 eV (2.6 along a, 2.8 along b and 2.7 along c). The mean ε₁ first rises through zero at 0.86 eV, but with an ε₂ of 48 that is too damped to count as a plasmon. The lowest zero that is sharp, or has little loss, is the plasmon at 19.75 eV.", "The mean ε₂ of the transitions between bands is already over 1 at 0.3 eV, the lowest energy that is looked at, so no onset is given. A clear window, in which it stays under 1 just above the plasmon, is looked for only where the plasmon lies under 5 eV.", "The absorption of a small sphere of it in water has no strong, clear peak between 0.5 and 5 eV, but rises to 58 μm² per μm³ by 5 eV. The sphere's plasmon needs ε₁ near −3.5 and a small ε₂.", "From 2.53 eV to 2.99 eV, ε₁ is negative for one polarisation and positive for another, and that is the widest of several such stretches. But to count as hyperbolic it has to be larger in size than ε₂ in both, and no such range is 0.05 eV wide. Within that stretch it comes nearest at 2.94 eV, where ε is 0.83 + 23i along a, 0.07 + 22i along b and −0.73 + 22i along c."]}, "run_times": {"this_property": ["r²SCAN single point with independent-particle optics (16 atoms, 196 k-points, 98-point k-mesh for the optics, 255 bands, k·p interpolation between the k-points): 6.6 min on 4 vCPUs (Intel Xeon)."]}}